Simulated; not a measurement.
{"material": "amorphous Tm₂O₃ on Si", "family": "amorphous insulators on silicon, germanium and other cubic channels", "design": {"channel": "Si", "host": "Tm", "guest": null, "share": 0.1, "nitrogen": 0}, "what": "one periodic stack of amorphous Tm₂O₃ and Si(001), with two interfaces", "formula": "Tm44O82Si88", "method": "A stack is periodic, with two abrupt interfaces on Si(001), and has no native oxide, interlayer, hydrogen or fixed charge. The insulator has just enough extra anions to take the electrons of the faces' cut bonds. The insulator was melted and quenched between the faces by the learned potential PET-MAD, with every mass set to 25 u, under restraints that keep the channel whole, its back bonds free of anions, the anions apart and the film unpolarised. Then r²SCAN relaxed it for up to about eight steps at one k-point, with the channel's inner planes held, and lined up the two sides by the potentials at their atoms. The insulator's edges are medians over 6 cells of the glass alone, which PET-MAD quenched and r²SCAN relaxed. They are from PBE0 with 1/ε∞ of exact exchange, in one snapshot of PET-MAD's zero-point and 300 K vibrations. The channel's edges are HSE06's at r²SCAN's lattice, with the valence edge raised as spin–orbit coupling raises r²SCAN's. The code is our DFT code, but for the channel's lattice and spin–orbit shift and the glass's ε∞, which are VASP's.", "check_against_measurements": {"summary": "This method failed its check, against internal photoemission from one group on 12 channels and photoemission from seven groups on silicon. Between channels, a change in the insulator's conduction edge over the channel's valence edge was 0.68 eV off (root mean square), where 0.5 was allowed and predicting no change gives 0.70. A change of insulator was 0.69 eV off for electrons, against 0.64, and 0.87 for holes, against 0.92. Without silica, both were about twice as far off as predicting no change. Against internal photoemission, the conduction edges of insulators other than silica lay 0.5 eV too low on silicon, on average, and 0.5 eV too high on germanium. Barriers for holes were 0.7 eV too high on average, and Al₂O₃'s and HfO₂'s on silicon 0.9 to 2.3 eV too high. Nine of the alloy channels weren't compared, SiGe among them. The channel's gap, which the barrier for electrons subtracts, is unchecked, as are the density, the permittivity and the bonds.", "properties": {}}, "known_limit": "Where our DFT code holds a lanthanide's 4f shell in the core, it uses pslibrary's PAW files with an added f projector. That projector was set by agreement with VASP, so a repeat in VASP isn't wholly independent.", "caveats": ["The potential feels no long-range field, and it sets where the ions near the interface end up, and so the interface's dipole. Melting eight pairs again in r²SCAN moved their mean barriers by up to 0.7 eV, and the standard errors leave that out.", "A stack has a gap if r²SCAN gives it over 0.3 eV at its one k-point. The others are averaged in, and the mean is unsound if they are the majority.", "The learned potential treated Tm as Lu. DFT has Tm with its 4f shell in the core, so the edges leave out any 4f levels.", "By our own rule, a cell is partly crystallised if its cations' strongest Bragg peak is over half a perfect crystal's. Glassy ones have 0.15 to 0.4 of it, and some lie between.", "The hybrid's gaps of these glasses can miss those of real films by about 2 eV either way. Silica's is 9.9 eV against a measured 8.9 (Afanas'ev and Stesmans, 2000)."], "this_stack": {"electron_barrier_ev": 2.187, "hole_barrier_ev": 2.353, "r2scan_gap_at_one_k_point_ev": 1.123}, "mean_of_all_stacks": {"electron_barrier_ev": 1.926, "hole_barrier_ev": 2.613, "percent_with_a_gap": 90.0}, "partly_crystallised": false, "strongest_bragg_peak_of_the_cations": 0.276, "mean_atom_of_the_channel_faces": {"bonds_to_insulator_anions": 2.0, "bonds_to_insulator_cations": 0.0, "bonds_along_the_face": 0.0, "share_with_under_four_bonds": 0.0}, "largest_force_left_ev_angstrom": 0.089, "quench_ps": 14.1, "structure_from_learned_potential": {"lattice_angstrom": [[10.88, 0.0, 0.0], [0.0, 10.88, 0.0], [0.0, 0.0, 29.795]], "sites_fractional": [["Si", 0.006, 0.0313, 0.4674], ["Si", 0.2384, 0.2162, 0.4615], ["Si", 0.9885, 0.4775, 0.4572], ["Si", 0.2711, 0.7765, 0.4562], ["Si", 0.4809, 0.9776, 0.4592], ["Si", 0.7612, 0.2767, 0.4534], ["Si", 0.5173, 0.5225, 0.4546], ["Si", 0.7418, 0.7081, 0.4513], ["Si", 0.1354, 0.368, 0.4156], ["Si", 0.3745, 0.1159, 0.4117], ["Si", 0.1164, 0.8838, 0.4171], ["Si", 0.3763, 0.6336, 0.4103], ["Si", 0.6199, 0.3791, 0.4085], ["Si", 0.876, 0.1288, 0.4134], ["Si", 0.6302, 0.8707, 0.4144], ["Si", 0.8831, 0.6108, 0.4066], ["Si", 0.0031, 0.2519, 0.3668], ["Si", 0.244, 0.9971, 0.3662], ["Si", 0.003, 0.7538, 0.3669], ["Si", 0.2515, 0.4998, 0.3673], ["Si", 0.4961, 0.247, 0.3659], ["Si", 0.7514, 0.0003, 0.3676], ["Si", 0.5043, 0.753, 0.3651], ["Si", 0.7489, 0.4966, 0.3625], ["Si", 0.125, 0.125, 0.3195], ["Si", 0.375, 0.375, 0.3195], ["Si", 0.125, 0.625, 0.3195], ["Si", 0.375, 0.875, 0.3195], ["Si", 0.625, 0.125, 0.3195], ["Si", 0.875, 0.375, 0.3195], ["Si", 0.625, 0.625, 0.3195], ["Si", 0.875, 0.875, 0.3195], ["Si", 0.0, 0.0, 0.2739], ["Si", 0.25, 0.25, 0.2739], ["Si", 0.0, 0.5, 0.2739], ["Si", 0.25, 0.75, 0.2739], ["Si", 0.5, 0.0, 0.2739], ["Si", 0.75, 0.25, 0.2739], ["Si", 0.5, 0.5, 0.2739], ["Si", 0.75, 0.75, 0.2739], ["Si", 0.125, 0.375, 0.2282], ["Si", 0.375, 0.125, 0.2282], ["Si", 0.125, 0.875, 0.2282], ["Si", 0.375, 0.625, 0.2282], ["Si", 0.625, 0.375, 0.2282], ["Si", 0.875, 0.125, 0.2282], ["Si", 0.625, 0.875, 0.2282], ["Si", 0.875, 0.625, 0.2282], ["Si", 0.0, 0.25, 0.1826], ["Si", 0.25, 0.0, 0.1826], ["Si", 0.0, 0.75, 0.1826], ["Si", 0.25, 0.5, 0.1826], ["Si", 0.5, 0.25, 0.1826], ["Si", 0.75, 0.0, 0.1826], ["Si", 0.5, 0.75, 0.1826], ["Si", 0.75, 0.5, 0.1826], ["Si", 0.125, 0.125, 0.1369], ["Si", 0.375, 0.375, 0.1369], ["Si", 0.125, 0.625, 0.1369], ["Si", 0.375, 0.875, 0.1369], ["Si", 0.625, 0.125, 0.1369], ["Si", 0.875, 0.375, 0.1369], ["Si", 0.625, 0.625, 0.1369], ["Si", 0.875, 0.875, 0.1369], ["Si", 0.0001, 0.9992, 0.0892], ["Si", 0.2509, 0.2494, 0.089], ["Si", 0.007, 0.4934, 0.091], ["Si", 0.2475, 0.7542, 0.0895], ["Si", 0.4996, 0.001, 0.0917], ["Si", 0.748, 0.25, 0.0923], ["Si", 0.5015, 0.4992, 0.0899], ["Si", 0.7494, 0.749, 0.0916], ["Si", 0.13, 0.3706, 0.0402], ["Si", 0.381, 0.1269, 0.0439], ["Si", 0.1246, 0.8807, 0.0397], ["Si", 0.3814, 0.631, 0.0452], ["Si", 0.6281, 0.3724, 0.0443], ["Si", 0.8666, 0.1229, 0.0463], ["Si", 0.6215, 0.8721, 0.0468], ["Si", 0.8771, 0.6207, 0.049], ["Si", 0.9706, 0.2624, 0.0003], ["Si", 0.2799, 0.9877, 0.9963], ["Si", 0.013, 0.7223, 0.0015], ["Si", 0.2459, 0.5251, 0.9991], ["Si", 0.5281, 0.2279, 0.9972], ["Si", 0.726, 0.0082, 0.0008], ["Si", 0.4846, 0.773, 0.9974], ["Si", 0.7758, 0.4805, 0.0021], ["O", 0.7752, 0.4394, 0.8573], ["Tm", 0.5146, 0.2746, 0.5311], ["O", 0.5273, 0.4958, 0.8807], ["O", 0.5083, 0.7102, 0.8229], ["Tm", 0.1739, 0.5914, 0.6573], ["Tm", 0.7368, 0.4603, 0.6291], ["Tm", 0.5689, 0.6084, 0.5541], ["O", 0.497, 0.2822, 0.9474], ["Tm", 0.4446, 0.7075, 0.6533], ["O", 0.427, 0.9097, 0.8802], ["O", 0.5099, 0.7483, 0.7212], ["Tm", 0.83, 0.2982, 0.7243], ["O", 0.009, 0.5994, 0.8536], ["Tm", 0.7526, 0.7361, 0.9329], ["O", 0.8774, 0.3725, 0.4676], ["O", 0.0184, 0.84, 0.7852], ["Tm", 0.0236, 0.0767, 0.814], ["Tm", 0.4463, 0.9068, 0.8042], ["Tm", 0.8679, 0.3624, 0.5442], ["Tm", 0.9636, 0.4047, 0.8418], ["O", 0.6494, 0.9355, 0.7834], ["O", 0.3288, 0.2218, 0.8781], ["O", 0.7278, 0.537, 0.9545], ["O", 0.0008, 0.1856, 0.9556], ["O", 0.1346, 0.258, 0.8205], ["O", 0.8262, 0.7939, 0.5777], ["O", 0.576, 0.5243, 0.7601], ["O", 0.6765, 0.1767, 0.8874], ["Tm", 0.9622, 0.582, 0.7343], ["Tm", 0.8787, 0.1088, 0.5958], ["O", 0.0188, 0.5137, 0.5096], ["O", 0.6379, 0.6421, 0.6384], ["O", 0.3623, 0.3782, 0.7773], ["O", 0.0535, 0.0237, 0.8864], ["O", 0.0219, 0.2263, 0.569], ["O", 0.2158, 0.7, 0.4966], ["O", 0.6998, 0.0216, 0.5831], ["Tm", 0.1012, 0.5989, 0.9152], ["O", 0.162, 0.5898, 0.7616], ["O", 0.366, 0.5241, 0.68], ["O", 0.5327, 0.3923, 0.5909], ["O", 0.5341, 0.0397, 0.5049], ["O", 0.2992, 0.7828, 0.7818], ["O", 0.1229, 0.4084, 0.8984], ["Tm", 0.7257, 0.8625, 0.6307], ["O", 0.2626, 0.7738, 0.6667], ["Tm", 0.2275, 0.9402, 0.8886], ["Tm", 0.229, 0.5851, 0.5516], ["Tm", 0.4258, 0.7003, 0.8862], ["O", 0.121, 0.9788, 0.6916], ["O", 0.9352, 0.9511, 0.6303], ["O", 0.2101, 0.1982, 0.7385], ["O", 0.4737, 0.4714, 0.5038], ["O", 0.6258, 0.622, 0.4713], ["Tm", 0.4616, 0.9526, 0.5719], ["O", 0.2969, 0.5206, 0.9474], ["O", 0.9533, 0.7238, 0.9508], ["O", 0.8894, 0.1175, 0.7605], ["Tm", 0.0537, 0.331, 0.6341], ["Tm", 0.1652, 0.8217, 0.7296], ["O", 0.827, 0.7434, 0.4936], ["O", 0.3107, 0.2505, 0.5086], ["O", 0.2563, 0.0533, 0.948], ["O", 0.581, 0.8046, 0.5489], ["Tm", 0.3914, 0.603, 0.7734], ["O", 0.2127, 0.7498, 0.8922], ["O", 0.9243, 0.0064, 0.5123], ["Tm", 0.6977, 0.1173, 0.8122], ["Tm", 0.2163, 0.1528, 0.566], ["Tm", 0.9104, 0.0144, 0.6984], ["Tm", 0.8649, 0.0797, 0.9055], ["O", 0.763, 0.2713, 0.5954], ["O", 0.7054, 0.2569, 0.5038], ["O", 0.2236, 0.2191, 0.6322], ["O", 0.7457, 0.7329, 0.8648], ["O", 0.7109, 0.0553, 0.6754], ["O", 0.8409, 0.9981, 0.8423], ["Tm", 0.4866, 0.1094, 0.8966], ["Tm", 0.7438, 0.9027, 0.5262], ["O", 0.4457, 0.2315, 0.6786], ["O", 0.4483, 0.1542, 0.5834], ["O", 0.5182, 0.9001, 0.6402], ["O", 0.3731, 0.8787, 0.4757], ["O", 0.6213, 0.1102, 0.9834], ["Tm", 0.5823, 0.9391, 0.7137], ["Tm", 0.1169, 0.8661, 0.6256], ["O", 0.8197, 0.506, 0.6947], ["O", 0.4098, 0.0152, 0.7403], ["O", 0.8718, 0.3718, 0.9846], ["O", 0.6744, 0.2651, 0.7679], ["Tm", 0.6637, 0.3798, 0.9086], ["O", 0.5475, 0.7321, 0.9498], ["Tm", 0.8171, 0.8305, 0.8057], ["O", 0.7507, 0.5238, 0.5543], ["Tm", 0.3174, 0.1762, 0.8014], ["O", 0.1278, 0.1214, 0.4818], ["O", 0.1251, 0.62, 0.9912], ["O", 0.9286, 0.1981, 0.6663], ["Tm", 0.6102, 0.1837, 0.6341], ["O", 0.3021, 0.5735, 0.8445], ["O", 0.9331, 0.4694, 0.6028], ["Tm", 0.6834, 0.6475, 0.715], ["Tm", 0.373, 0.3716, 0.6332], ["O", 0.2299, 0.0078, 0.8215], ["O", 0.2506, 0.9687, 0.5845], ["O", 0.4983, 0.1041, 0.826], ["Tm", 0.6667, 0.5765, 0.8246], ["O", 0.1026, 0.6867, 0.5915], ["O", 0.0395, 0.715, 0.6886], ["O", 0.6654, 0.333, 0.6788], ["O", 0.958, 0.402, 0.7701], ["Tm", 0.1621, 0.3782, 0.7566], ["Tm", 0.5277, 0.3453, 0.7337], ["Tm", 0.3403, 0.419, 0.8855], ["O", 0.7996, 0.6504, 0.7749], ["Tm", 0.1462, 0.7026, 0.8209], ["O", 0.2075, 0.4498, 0.6041], ["Tm", 0.9192, 0.6411, 0.5576], ["Tm", 0.126, 0.2139, 0.8989], ["O", 0.376, 0.8733, 0.9846], ["Tm", 0.2893, 0.1015, 0.6888], ["O", 0.086, 0.4433, 0.6924], ["O", 0.9383, 0.2222, 0.8653], ["O", 0.7651, 0.8307, 0.702], ["O", 0.7772, 0.9399, 0.9552], ["O", 0.3901, 0.6405, 0.5853]]}, "structure_after_r2scan": {"lattice_angstrom": [[10.88, 0.0, 0.0], [0.0, 10.88, 0.0], [0.0, 0.0, 29.795]], "sites_fractional": [["Si", 0.0053, 0.0332, 0.4652], ["Si", 0.2375, 0.2177, 0.4607], ["Si", 0.9854, 0.4781, 0.4567], ["Si", 0.2691, 0.777, 0.4549], ["Si", 0.4812, 0.9766, 0.4583], ["Si", 0.7593, 0.278, 0.4524], ["Si", 0.5152, 0.524, 0.4541], ["Si", 0.7398, 0.7097, 0.4511], ["Si", 0.1344, 0.3702, 0.4154], ["Si", 0.3741, 0.1165, 0.4115], ["Si", 0.115, 0.8848, 0.4165], ["Si", 0.3743, 0.6337, 0.4098], ["Si", 0.6176, 0.3801, 0.408], ["Si", 0.8741, 0.1303, 0.4124], ["Si", 0.6295, 0.8709, 0.4135], ["Si", 0.8811, 0.6125, 0.4066], ["Si", 0.0028, 0.2527, 0.3664], ["Si", 0.2438, 0.9971, 0.3658], ["Si", 0.0025, 0.7537, 0.3665], ["Si", 0.2512, 0.4998, 0.3667], ["Si", 0.4954, 0.2466, 0.3654], ["Si", 0.7512, 1.0, 0.3669], ["Si", 0.5038, 0.7521, 0.3647], ["Si", 0.7487, 0.4969, 0.3623], ["Si", 0.125, 0.125, 0.3195], ["Si", 0.375, 0.375, 0.3195], ["Si", 0.125, 0.625, 0.3195], ["Si", 0.375, 0.875, 0.3195], ["Si", 0.625, 0.125, 0.3195], ["Si", 0.875, 0.375, 0.3195], ["Si", 0.625, 0.625, 0.3195], ["Si", 0.875, 0.875, 0.3195], ["Si", 0.0, 0.0, 0.2739], ["Si", 0.25, 0.25, 0.2739], ["Si", 0.0, 0.5, 0.2739], ["Si", 0.25, 0.75, 0.2739], ["Si", 0.5, 0.0, 0.2739], ["Si", 0.75, 0.25, 0.2739], ["Si", 0.5, 0.5, 0.2739], ["Si", 0.75, 0.75, 0.2739], ["Si", 0.125, 0.375, 0.2282], ["Si", 0.375, 0.125, 0.2282], ["Si", 0.125, 0.875, 0.2282], ["Si", 0.375, 0.625, 0.2282], ["Si", 0.625, 0.375, 0.2282], ["Si", 0.875, 0.125, 0.2282], ["Si", 0.625, 0.875, 0.2282], ["Si", 0.875, 0.625, 0.2282], ["Si", 0.0, 0.25, 0.1826], ["Si", 0.25, 0.0, 0.1826], ["Si", 0.0, 0.75, 0.1826], ["Si", 0.25, 0.5, 0.1826], ["Si", 0.5, 0.25, 0.1826], ["Si", 0.75, 0.0, 0.1826], ["Si", 0.5, 0.75, 0.1826], ["Si", 0.75, 0.5, 0.1826], ["Si", 0.125, 0.125, 0.1369], ["Si", 0.375, 0.375, 0.1369], ["Si", 0.125, 0.625, 0.1369], ["Si", 0.375, 0.875, 0.1369], ["Si", 0.625, 0.125, 0.1369], ["Si", 0.875, 0.375, 0.1369], ["Si", 0.625, 0.625, 0.1369], ["Si", 0.875, 0.875, 0.1369], ["Si", 0.9999, 0.9998, 0.0896], ["Si", 0.2501, 0.2503, 0.0895], ["Si", 0.0073, 0.4938, 0.0912], ["Si", 0.2478, 0.7541, 0.0896], ["Si", 0.4994, 0.0015, 0.0923], ["Si", 0.7479, 0.2501, 0.0923], ["Si", 0.5013, 0.4997, 0.0902], ["Si", 0.7493, 0.7492, 0.0922], ["Si", 0.1305, 0.3721, 0.04], ["Si", 0.381, 0.1288, 0.045], ["Si", 0.1251, 0.8825, 0.0401], ["Si", 0.3824, 0.6318, 0.0453], ["Si", 0.628, 0.3744, 0.0446], ["Si", 0.8673, 0.1233, 0.0465], ["Si", 0.6217, 0.8725, 0.0477], ["Si", 0.877, 0.6223, 0.0498], ["Si", 0.9698, 0.2645, 0.0009], ["Si", 0.281, 0.9907, 0.9975], ["Si", 0.0127, 0.7243, 0.0026], ["Si", 0.2461, 0.5283, 0.9992], ["Si", 0.5274, 0.2288, 0.9982], ["Si", 0.7246, 0.0091, 0.0018], ["Si", 0.4841, 0.7758, 0.9982], ["Si", 0.7763, 0.483, 0.0028], ["O", 0.7693, 0.4408, 0.8583], ["Tm", 0.5141, 0.2792, 0.5316], ["O", 0.5231, 0.4981, 0.8819], ["O", 0.5026, 0.7112, 0.824], ["Tm", 0.1664, 0.5946, 0.6578], ["Tm", 0.7344, 0.463, 0.6299], ["Tm", 0.5643, 0.6084, 0.5559], ["O", 0.494, 0.2815, 0.9484], ["Tm", 0.4381, 0.7114, 0.6544], ["O", 0.4241, 0.9116, 0.8813], ["O", 0.5056, 0.7537, 0.7217], ["Tm", 0.8249, 0.2992, 0.7251], ["O", 0.0057, 0.6033, 0.8547], ["Tm", 0.7513, 0.7387, 0.9336], ["O", 0.8768, 0.3712, 0.4666], ["O", 0.0127, 0.8491, 0.7853], ["Tm", 0.0199, 0.0772, 0.8145], ["Tm", 0.4438, 0.9071, 0.8054], ["Tm", 0.8638, 0.3618, 0.5441], ["Tm", 0.9586, 0.4077, 0.8427], ["O", 0.6455, 0.9391, 0.7843], ["O", 0.3255, 0.2227, 0.8784], ["O", 0.7278, 0.54, 0.9553], ["O", 0.998, 0.1886, 0.9559], ["O", 0.1309, 0.2593, 0.8208], ["O", 0.824, 0.7993, 0.5766], ["O", 0.5701, 0.5283, 0.7608], ["O", 0.6739, 0.179, 0.8887], ["Tm", 0.9568, 0.5849, 0.7358], ["Tm", 0.871, 0.1125, 0.5998], ["O", 0.0144, 0.515, 0.509], ["O", 0.6336, 0.6463, 0.638], ["O", 0.3579, 0.3801, 0.7799], ["O", 0.0496, 0.0264, 0.8873], ["O", 0.0147, 0.2249, 0.5701], ["O", 0.2138, 0.7017, 0.4957], ["O", 0.6931, 0.0226, 0.5838], ["Tm", 0.1003, 0.6011, 0.9158], ["O", 0.1579, 0.5929, 0.7629], ["O", 0.36, 0.5282, 0.6812], ["O", 0.5273, 0.3988, 0.5906], ["O", 0.5362, 0.0358, 0.504], ["O", 0.2949, 0.7866, 0.7827], ["O", 0.1202, 0.4107, 0.8987], ["Tm", 0.7207, 0.8607, 0.6303], ["O", 0.2562, 0.777, 0.6667], ["Tm", 0.2246, 0.9441, 0.8902], ["Tm", 0.2234, 0.5886, 0.552], ["Tm", 0.4208, 0.7019, 0.8878], ["O", 0.1155, 0.9817, 0.6911], ["O", 0.926, 0.9505, 0.6322], ["O", 0.2083, 0.2019, 0.7382], ["O", 0.4717, 0.4734, 0.5032], ["O", 0.6238, 0.6233, 0.4699], ["Tm", 0.4589, 0.9551, 0.5726], ["O", 0.2946, 0.5257, 0.9469], ["O", 0.9521, 0.7261, 0.9521], ["O", 0.882, 0.1201, 0.7617], ["Tm", 0.0499, 0.3322, 0.6351], ["Tm", 0.1621, 0.8266, 0.7301], ["O", 0.8226, 0.7457, 0.4937], ["O", 0.3094, 0.2531, 0.5075], ["O", 0.2572, 0.0585, 0.9495], ["O", 0.5774, 0.8057, 0.5499], ["Tm", 0.3841, 0.6053, 0.7744], ["O", 0.2097, 0.7538, 0.8926], ["O", 0.9216, 0.0038, 0.5086], ["Tm", 0.6945, 0.1222, 0.8135], ["Tm", 0.2138, 0.155, 0.5658], ["Tm", 0.9028, 0.0108, 0.7006], ["Tm", 0.8617, 0.0838, 0.9069], ["O", 0.753, 0.2742, 0.595], ["O", 0.7027, 0.2585, 0.5025], ["O", 0.2204, 0.2224, 0.632], ["O", 0.7396, 0.7356, 0.8657], ["O", 0.707, 0.0602, 0.6759], ["O", 0.8375, 0.0011, 0.8437], ["Tm", 0.483, 0.1102, 0.8976], ["Tm", 0.7376, 0.9084, 0.5257], ["O", 0.4404, 0.2356, 0.6786], ["O", 0.4429, 0.1572, 0.5823], ["O", 0.5121, 0.9045, 0.641], ["O", 0.372, 0.8786, 0.4736], ["O", 0.6197, 0.1107, 0.9845], ["Tm", 0.5774, 0.9442, 0.7143], ["Tm", 0.1097, 0.8691, 0.6261], ["O", 0.8151, 0.5098, 0.6954], ["O", 0.4047, 0.0206, 0.7418], ["O", 0.8717, 0.3742, 0.9852], ["O", 0.6681, 0.2684, 0.7683], ["Tm", 0.6595, 0.3822, 0.9103], ["O", 0.5464, 0.7345, 0.9507], ["Tm", 0.8108, 0.8348, 0.8066], ["O", 0.7467, 0.525, 0.5542], ["Tm", 0.3152, 0.1758, 0.8011], ["O", 0.1264, 0.1232, 0.4804], ["O", 0.125, 0.6226, 0.9921], ["O", 0.9223, 0.1997, 0.6672], ["Tm", 0.6035, 0.1865, 0.635], ["O", 0.2961, 0.5784, 0.8452], ["O", 0.9288, 0.4688, 0.6029], ["Tm", 0.6786, 0.6515, 0.716], ["Tm", 0.3683, 0.3775, 0.6333], ["O", 0.2257, 0.0092, 0.8225], ["O", 0.2462, 0.9721, 0.5854], ["O", 0.4954, 0.1054, 0.8272], ["Tm", 0.6612, 0.5789, 0.8256], ["O", 0.0961, 0.6897, 0.5917], ["O", 0.0344, 0.7186, 0.6901], ["O", 0.6606, 0.3358, 0.6793], ["O", 0.9533, 0.4041, 0.7709], ["Tm", 0.1574, 0.3801, 0.7578], ["Tm", 0.5223, 0.3494, 0.7343], ["Tm", 0.3358, 0.421, 0.8836], ["O", 0.7943, 0.6536, 0.7759], ["Tm", 0.1412, 0.7092, 0.8217], ["O", 0.2011, 0.4524, 0.6043], ["Tm", 0.9131, 0.6439, 0.5569], ["Tm", 0.1242, 0.2167, 0.8989], ["O", 0.3756, 0.8757, 0.9848], ["Tm", 0.285, 0.1037, 0.6885], ["O", 0.0808, 0.445, 0.6932], ["O", 0.9342, 0.2255, 0.8663], ["O", 0.7592, 0.835, 0.7031], ["O", 0.7736, 0.9407, 0.956], ["O", 0.3837, 0.6417, 0.5865]]}, "definitions": "The barrier for holes is the channel's valence edge less the insulator's, and that for electrons is the insulator's conduction edge less the channel's. By our own rule, the glass's valence edge passes over one filled level for every 20 anions, which in oxides usually puts it 0.2 to 0.7 eV under the highest, and with nitrogen can put it further. Its conduction edge passes over up to as many empty levels that are spread over fewer than ten atoms.", "run_times": ["r²SCAN and HSE06 on the channel's crystal in our DFT code (8 atoms): 26 s on 16 vCPUs (Intel Xeon).", "melt, quench and vibrations of the glass with PET-MAD, 6 runs (100 atoms): 1,040 to 2,305 s each on 4 vCPUs (AMD EPYC, Intel Xeon).", "r²SCAN relaxation of the glass in our DFT code, 6 runs (100 atoms): 101 to 878 s each on 16 vCPUs (AMD EPYC, Intel Xeon).", "levels of the glass in our DFT code, once with HSE06 and twice with dielectric-dependent PBE0, 6 runs (100 atoms): 205 to 472 s each on 16 vCPUs (AMD EPYC, Intel Xeon).", "melt and quench of the insulator on the channel with PET-MAD, 10 runs (214 atoms): 409 to 1,300 s each on 16 vCPUs (AMD EPYC, Intel Xeon).", "r²SCAN relaxation of the stack in our DFT code, 10 runs (214 atoms): 147 to 475 s each on 16 vCPUs (AMD EPYC, Intel Xeon)."]}